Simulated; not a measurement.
{"formula": "C9H3Cl3N4O5", "space_group": "P2_1", "property": "spin–orbit splittings at the band edges", "method": {"name": "r²SCAN with spin–orbit coupling", "program": "dft", "known_error": "In our tests on 11 semiconductors with no atom heavier than tellurium, r²SCAN's split-off energies were typically 5% under the measured ones (in Carrier and Wei, arXiv:cond-mat/0403409), while its gaps are usually too narrow, and its spin splittings have had only one test against measurement (Sakano et al., arXiv:1205.3005)."}, "notes": ["The bands, and so the gap, were made self-consistent with spin–orbit coupling, with no atom moved.", "Coordinates of k are in the reciprocal axes of the conventional cell.", "The remaining notes are on the crystal's structure and ground state.", "In a crystal of molecules, the gap in r²SCAN+rVV10 was typically 35 to 45% narrower than by G₀W₀ in our tests."], "structure": {"cell": {"a": 5.319, "b": 10.477, "c": 11.17, "beta": 100.88}, "sites": [["C", "2a", 0.0082, 0, 0.4334], ["C", "2a", 0.0072, 0.5596, 0.4576], ["C", "2a", 0.0509, 0.3378, 0.9066], ["C", "2a", 0.0723, 0.7419, 0.0229], ["C", "2a", 0.1705, 0.4587, 0.7821], ["C", "2a", 0.179, 0.5258, 0.6688], ["C", "2a", 0.2009, 0.6438, 0.4452], ["C", "2a", 0.3768, 0.6108, 0.6607], ["C", "2a", 0.3832, 0.6669, 0.5491], ["H", "2a", 0.1613, 0.9335, 0.4279], ["H", "2a", 0.2093, 0.6888, 0.3588], ["H", "2a", 0.4755, 0.1322, 0.2612], ["O", "2a", 0.1705, 0.0843, 0.7457], ["O", "2a", 0.2361, 0.2687, 0.3715], ["O", "2a", 0.2638, 0.3942, 0.965], ["O", "2a", 0.3598, 0.9567, 0.6386], ["O", "2a", 0.3984, 0.2964, 0.5628], ["N", "2a", 0.0179, 0.8727, 0.2059], ["N", "2a", 0.1886, 0.0314, 0.6503], ["N", "2a", 0.3444, 0.4746, 0.8811], ["N", "2a", 0.4016, 0.2511, 0.4618], ["Cl", "2a", 0.1745, 0.8203, 0.8989], ["Cl", "2a", 0.1643, 0.1258, 0.0352], ["Cl", "2a", 0.3337, 0.6701, 0.1196]], "relaxed_in": "r²SCAN+rVV10", "starting_structure": "a measured one from the Crystallography Open Database"}, "values": {"r²SCAN_gap_without_the_coupling_eV": 2.82, "r²SCAN_gap_with_the_coupling_eV": 2.82, "valence_top_at": "zone-boundary point k = (0.5, 0, 0)", "conduction_bottom_at": "zone-boundary point k = (0, 0, 0.5)", "valence_spin_splitting_meV": 0, "valence_spin_splitting_coefficient_α_eV_Å": "under 0.05", "conduction_spin_splitting_meV": 0, "conduction_spin_splitting_coefficient_α_eV_Å": "under 0.05"}, "ground_state": {"method": "r²SCAN+rVV10", "program": "dft", "energy_above_hull_meV_per_atom": 530, "magnetic_order": "none"}, "notes_on_the_results": {"notes": ["Without the coupling, neither edge is a threefold level that lies clear of the other bands, so no split-off energy is given.", "Spins at the valence edge: the band's two branches lie within 1 meV of each other. Near the zone-boundary point k = (0.5, 0, 0) they have no splitting that is linear in k, or one with a coefficient under 0.05 eV Å. The fit gives about 0.008, which is too small to be resolved here.", "Spins at the conduction edge: the band's two branches lie within 1 meV of each other. Near the zone-boundary point k = (0, 0, 0.5) they have no splitting that is linear in k, or one with a coefficient under 0.05 eV Å."]}, "run_times": {"this_property": ["r²SCAN single point (48 atoms, 16 k-points): 29 s on 4 vCPUs (AMD EPYC).", "r²SCAN single point (48 atoms, 72 k-points): 19 s on 16 vCPUs (AMD EPYC).", "r²SCAN single point with band energies, 3 runs (48 atoms, 16 k-points): from 17 s (bands at 11 k-points) to 36 s (bands at 64 k-points) on 16 vCPUs, summing to 74 s.", "r²SCAN+SOC single point with band energies (48 atoms, 16 k-points, with a search for the band edges over many further k-points): 2.2 min on 16 vCPUs (AMD EPYC).", "Together these used 62 vCPU-minutes."]}}